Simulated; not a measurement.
{"formula": "Pr3Si2O7Cl3", "space_group": "P2_1", "property": "Raman spectrum", "method": {"name": "harmonic modes at Γ, from force constants, Born charges and Raman tensors by perturbation theory in r²SCAN, with Placzek's formula for a powder's areas at 532 nm and 300 K, off resonance", "program": "Our DFT code, with our own scripts for the modes, their symmetries and their areas", "known_error": "In our tests on 40 insulators, half of 110 measured Raman lines were met within 1.4%, and nine in ten within 7%; the line of largest area was the one that is measured strongest in 8 of 10 crystals (whose spectra we took from memory), and no efficiency was set against a measured one."}, "notes": ["Strongest means of largest area. Widths aren't calculated, and a narrow line may stand taller.", "Only a few kinds of bond are examined in naming a mode's motion, so it may also stretch others.", "Our tests of these vibrations against measurement had no crystal with a partly filled 4f shell in the core.", "Stability away from Γ wasn't calculated.", "The remaining notes are on the crystal's structure and ground state.", "Pr is calculated as trivalent, with its 4f electrons held in the core, so their moment and levels are left out. Its PAW file is pslibrary's, regenerated with an added f projector that was set by agreement with VASP.", "Pr's filled 4f level can really lie above the anions' bands, and narrow the gap greatly.", "The gap in r²SCAN is usually too narrow, unless a real 4f level lies inside it."], "caution": "Some of these results are doubtful; see the notes after them.", "structure": {"cell": {"a": 5.329, "b": 12.132, "c": 7.968, "beta": 110.73}, "sites": [["Pr", "2a", 0.1115, 0, 0.0802], ["Pr", "2a", 0.1755, 0.4775, 0.4697], ["Pr", "2a", 0.3562, 0.7539, 0.7977], ["Si", "2a", 0.2208, 0.1629, 0.4351], ["Si", "2a", 0.4303, 0.0507, 0.8166], ["O", "2a", 0.0445, 0.5943, 0.6925], ["O", "2a", 0.129, 0.289, 0.4026], ["O", "2a", 0.2238, 0.9479, 0.8035], ["O", "2a", 0.2559, 0.1224, 0.638], ["O", "2a", 0.2834, 0.5132, 0.1929], ["O", "2a", 0.4429, 0.112, -0.002], ["O", "2a", 0.47, 0.1253, 0.3759], ["Cl", "2a", 0.0152, 0.755, 0.0048], ["Cl", "2a", 0.2871, 0.8781, 0.4425], ["Cl", "2a", 0.3754, 0.3817, 0.8332]], "relaxed_in": "r²SCAN", "starting_structure": "a measured one from the Crystallography Open Database"}, "values": {"lines_allowed_by_symmetry": 87, "strongest_line_cm-1": 375, "strongest_line_percent_of_area": 7, "strongest_line_efficiency_1e-9_per_cm_per_sr": 15, "total_efficiency_1e-9_per_cm_per_sr": 220, "lines": [{"frequency_cm-1": 59, "symmetry": "A", "area_percent_of_strongest": 6, "kinetic_energy_and_motion": "Pr 72%"}, {"frequency_cm-1": 67, "symmetry": "A", "area_percent_of_strongest": 70, "kinetic_energy_and_motion": "Pr 76%"}, {"frequency_cm-1": 78, "symmetry": "A", "area_percent_of_strongest": 34, "kinetic_energy_and_motion": "Pr 76%, O 15%"}, {"frequency_cm-1": 81, "symmetry": "B", "area_percent_of_strongest": 12, "kinetic_energy_and_motion": "Pr 80%"}, {"frequency_cm-1": 84, "symmetry": "B", "area_percent_of_strongest": 15, "kinetic_energy_and_motion": "Pr 77%"}, {"frequency_cm-1": 84, "symmetry": "A", "area_percent_of_strongest": 16, "kinetic_energy_and_motion": "Pr 67%, Cl 21%"}, {"frequency_cm-1": 95, "symmetry": "A", "area_percent_of_strongest": 14, "kinetic_energy_and_motion": "Pr 55%, Cl 32%"}, {"frequency_cm-1": 100, "symmetry": "B", "area_percent_of_strongest": 9, "kinetic_energy_and_motion": "Pr 57%, Cl 34%"}, {"frequency_cm-1": 105, "symmetry": "A", "area_percent_of_strongest": 15, "kinetic_energy_and_motion": "Cl 79%"}, {"frequency_cm-1": 109, "symmetry": "A", "area_percent_of_strongest": 8, "kinetic_energy_and_motion": "Pr 78%"}, {"frequency_cm-1": 111, "symmetry": "B", "area_percent_of_strongest": 2, "kinetic_energy_and_motion": "Pr 47%, Cl 47%"}, {"frequency_cm-1": 118, "symmetry": "B", "area_percent_of_strongest": 9, "kinetic_energy_and_motion": "Pr 59%, Cl 37%"}, {"frequency_cm-1": 119, "symmetry": "A", "area_percent_of_strongest": 23, "kinetic_energy_and_motion": "Cl 45%, Pr 40%"}, {"frequency_cm-1": 126, "symmetry": "B", "area_percent_of_strongest": 11, "kinetic_energy_and_motion": "Pr 72%"}, {"frequency_cm-1": 128, "symmetry": "B", "area_percent_of_strongest": 6, "kinetic_energy_and_motion": "Pr 50%, Cl 41%"}, {"frequency_cm-1": 135, "symmetry": "A", "area_percent_of_strongest": 48, "kinetic_energy_and_motion": "Pr 56%, Cl 37%"}, {"frequency_cm-1": 138, "symmetry": "A", "area_percent_of_strongest": 22, "kinetic_energy_and_motion": "Cl 58%, Pr 35%"}, {"frequency_cm-1": 140, "symmetry": "B", "area_percent_of_strongest": 8, "kinetic_energy_and_motion": "Cl 58%, Pr 28%"}, {"frequency_cm-1": 149, "symmetry": "A", "area_percent_of_strongest": 33, "kinetic_energy_and_motion": "Cl 43%, Pr 30%, O 23%"}, {"frequency_cm-1": 149, "symmetry": "B", "area_percent_of_strongest": 3, "kinetic_energy_and_motion": "Cl 62%, Pr 29%"}, {"frequency_cm-1": 156, "symmetry": "A", "area_percent_of_strongest": 4, "kinetic_energy_and_motion": "Pr 44%, Cl 40%"}, {"frequency_cm-1": 158, "symmetry": "B", "area_percent_of_strongest": 4, "kinetic_energy_and_motion": "Pr 39%, O 36%, Cl 16%"}, {"frequency_cm-1": 161, "symmetry": "B", "area_percent_of_strongest": 8, "kinetic_energy_and_motion": "Cl 56%, Pr 32%"}, {"frequency_cm-1": 163, "symmetry": "A", "area_percent_of_strongest": 7, "kinetic_energy_and_motion": "Cl 40%, Pr 36%, O 21%"}, {"frequency_cm-1": 171, "symmetry": "A", "area_percent_of_strongest": 18, "kinetic_energy_and_motion": "O 46%, Pr 32%, Cl 17%"}, {"frequency_cm-1": 172, "symmetry": "B", "area_percent_of_strongest": 13, "kinetic_energy_and_motion": "Pr 50%, Cl 37%"}, {"frequency_cm-1": 175, "symmetry": "A", "area_percent_of_strongest": 7, "kinetic_energy_and_motion": "Cl 57%, O 27%"}, {"frequency_cm-1": 180, "symmetry": "B", "area_percent_of_strongest": 3, "kinetic_energy_and_motion": "Cl 64%, O 24%"}, {"frequency_cm-1": 184, "symmetry": "B", "area_percent_of_strongest": 7, "kinetic_energy_and_motion": "O 53%, Pr 27%"}, {"frequency_cm-1": 185, "symmetry": "A", "area_percent_of_strongest": 18, "kinetic_energy_and_motion": "Cl 60%, O 30%"}, {"frequency_cm-1": 188, "symmetry": "B", "area_percent_of_strongest": 12, "kinetic_energy_and_motion": "Cl 42%, O 37%"}, {"frequency_cm-1": 192, "symmetry": "A", "area_percent_of_strongest": 16, "kinetic_energy_and_motion": "Cl 45%, O 33%, Pr 16%"}, {"frequency_cm-1": 195, "symmetry": "A", "area_percent_of_strongest": 15, "kinetic_energy_and_motion": "Cl 53%, O 29%"}, {"frequency_cm-1": 198, "symmetry": "B", "area_percent_of_strongest": 8, "kinetic_energy_and_motion": "Cl 66%, Pr 25%"}, {"frequency_cm-1": 201, "symmetry": "A", "area_percent_of_strongest": 7, "kinetic_energy_and_motion": "Cl 51%, O 33%"}, {"frequency_cm-1": 204, "symmetry": "B", "area_percent_of_strongest": 12, "kinetic_energy_and_motion": "Cl 60%, O 22%"}, {"frequency_cm-1": 205, "symmetry": "B", "area_percent_of_strongest": 10, "kinetic_energy_and_motion": "Cl 41%, O 39%"}, {"frequency_cm-1": 221, "symmetry": "A", "area_percent_of_strongest": 31, "kinetic_energy_and_motion": "O 47%, Pr 25%, Cl 16%; stretches Pr–O"}, {"frequency_cm-1": 224, "symmetry": "A", "area_percent_of_strongest": 96, "kinetic_energy_and_motion": "Cl 62%, O 30%"}, {"frequency_cm-1": 225, "symmetry": "B", "area_percent_of_strongest": 22, "kinetic_energy_and_motion": "O 40%, Cl 37%"}, {"frequency_cm-1": 227, "symmetry": "B", "area_percent_of_strongest": 16, "kinetic_energy_and_motion": "O 65%, Pr 20%; stretches Pr–O"}, {"frequency_cm-1": 239, "symmetry": "B", "area_percent_of_strongest": 7, "kinetic_energy_and_motion": "Cl 67%, O 26%"}, {"frequency_cm-1": 241, "symmetry": "A", "area_percent_of_strongest": 15, "kinetic_energy_and_motion": "O 57%, Cl 18%"}, {"frequency_cm-1": 254, "symmetry": "B", "area_percent_of_strongest": 22, "kinetic_energy_and_motion": "O 65%, Cl 16%; stretches Pr–O"}, {"frequency_cm-1": 261, "symmetry": "A", "area_percent_of_strongest": 32, "kinetic_energy_and_motion": "O 54%, Cl 28%; stretches Pr–O"}, {"frequency_cm-1": 270, "symmetry": "B", "area_percent_of_strongest": 19, "kinetic_energy_and_motion": "O 57%, Cl 28%"}, {"frequency_cm-1": 274, "symmetry": "A", "area_percent_of_strongest": 14, "kinetic_energy_and_motion": "O 63%, Cl 28%"}, {"frequency_cm-1": 288, "symmetry": "A", "area_percent_of_strongest": 40, "kinetic_energy_and_motion": "O 67%; stretches Pr–O"}, {"frequency_cm-1": 292, "symmetry": "A", "area_percent_of_strongest": 28, "kinetic_energy_and_motion": "O 76%; stretches Pr–O"}, {"frequency_cm-1": 297, "symmetry": "B", "area_percent_of_strongest": 18, "kinetic_energy_and_motion": "O 72%, Si 17%; stretches Pr–O"}, {"frequency_cm-1": 305, "symmetry": "B", "area_percent_of_strongest": 25, "kinetic_energy_and_motion": "O 76%, Si 17%; stretches Pr–O"}, {"frequency_cm-1": 330, "symmetry": "B", "area_percent_of_strongest": 10, "kinetic_energy_and_motion": "O 84%; bends Si₂O₇ groups"}, {"frequency_cm-1": 330, "symmetry": "A", "area_percent_of_strongest": 17, "kinetic_energy_and_motion": "O 84%; bends Si₂O₇ groups"}, {"frequency_cm-1": 346, "symmetry": "A", "area_percent_of_strongest": 29, "kinetic_energy_and_motion": "O 86%; bends Si₂O₇ groups"}, {"frequency_cm-1": 352, "symmetry": "B", "area_percent_of_strongest": 26, "kinetic_energy_and_motion": "O 87%; bends Si₂O₇ groups"}, {"frequency_cm-1": 373, "symmetry": "B", "area_percent_of_strongest": 42, "kinetic_energy_and_motion": "O 87%; bends Si₂O₇ groups"}, {"frequency_cm-1": 375, "symmetry": "A", "area_percent_of_strongest": 100, "kinetic_energy_and_motion": "O 89%; bends Si₂O₇ groups"}, {"frequency_cm-1": 418, "symmetry": "A", "area_percent_of_strongest": 20, "kinetic_energy_and_motion": "O 96%; bends Si₂O₇ groups"}, {"frequency_cm-1": 420, "symmetry": "B", "area_percent_of_strongest": 21, "kinetic_energy_and_motion": "O 96%; bends Si₂O₇ groups"}, {"frequency_cm-1": 428, "symmetry": "A", "area_percent_of_strongest": 16, "kinetic_energy_and_motion": "O 88%; bends Si₂O₇ groups"}, {"frequency_cm-1": 430, "symmetry": "B", "area_percent_of_strongest": 7, "kinetic_energy_and_motion": "O 89%; bends Si₂O₇ groups"}, {"frequency_cm-1": 460, "symmetry": "B", "area_percent_of_strongest": "<1", "kinetic_energy_and_motion": "O 76%, Si 23%; bends Si₂O₇ groups"}, {"frequency_cm-1": 464, "symmetry": "A", "area_percent_of_strongest": 9, "kinetic_energy_and_motion": "O 73%, Si 25%; bends Si₂O₇ groups"}, {"frequency_cm-1": 484, "symmetry": "A", "area_percent_of_strongest": "<1", "kinetic_energy_and_motion": "O 69%, Si 30%; bends Si₂O₇ groups"}, {"frequency_cm-1": 497, "symmetry": "B", "area_percent_of_strongest": 3, "kinetic_energy_and_motion": "O 70%, Si 29%; bends Si₂O₇ groups"}, {"frequency_cm-1": 504, "symmetry": "A", "area_percent_of_strongest": 7, "kinetic_energy_and_motion": "O 73%, Si 26%; bends Si₂O₇ groups"}, {"frequency_cm-1": 510, "symmetry": "B", "area_percent_of_strongest": 3, "kinetic_energy_and_motion": "O 77%, Si 22%; bends Si₂O₇ groups"}, {"frequency_cm-1": 543, "symmetry": "A", "area_percent_of_strongest": 5, "kinetic_energy_and_motion": "O 77%, Si 21%; bends Si₂O₇ groups"}, {"frequency_cm-1": 546, "symmetry": "B", "area_percent_of_strongest": 3, "kinetic_energy_and_motion": "O 75%, Si 23%; bends Si₂O₇ groups"}, {"frequency_cm-1": 550, "symmetry": "A", "area_percent_of_strongest": 8, "kinetic_energy_and_motion": "O 77%, Si 22%; bends Si₂O₇ groups"}, {"frequency_cm-1": 562, "symmetry": "B", "area_percent_of_strongest": 3, "kinetic_energy_and_motion": "O 81%, Si 17%; bends Si₂O₇ groups"}, {"frequency_cm-1": 669, "symmetry": "B", "area_percent_of_strongest": "<1", "kinetic_energy_and_motion": "Si 54%, O 46%; stretches Si–O symmetrically"}, {"frequency_cm-1": 672, "symmetry": "A", "area_percent_of_strongest": 38, "kinetic_energy_and_motion": "Si 54%, O 45%; stretches Si–O symmetrically"}, {"frequency_cm-1": 846, "symmetry": "A", "area_percent_of_strongest": 12, "kinetic_energy_and_motion": "O 82%, Si 18%; stretches Si–O"}, {"frequency_cm-1": 850, "symmetry": "B", "area_percent_of_strongest": 5, "kinetic_energy_and_motion": "O 80%, Si 19%; stretches Si–O"}, {"frequency_cm-1": 868, "symmetry": "A", "area_percent_of_strongest": 14, "kinetic_energy_and_motion": "O 61%, Si 39%; stretches Si–O antisymmetrically"}, {"frequency_cm-1": 884, "symmetry": "B", "area_percent_of_strongest": 6, "kinetic_energy_and_motion": "O 65%, Si 35%; stretches Si–O antisymmetrically"}, {"frequency_cm-1": 895, "symmetry": "A", "area_percent_of_strongest": 7, "kinetic_energy_and_motion": "O 65%, Si 35%; stretches Si–O antisymmetrically"}, {"frequency_cm-1": 896, "symmetry": "B", "area_percent_of_strongest": 6, "kinetic_energy_and_motion": "O 64%, Si 36%; stretches Si–O"}, {"frequency_cm-1": 923, "symmetry": "A", "area_percent_of_strongest": 41, "kinetic_energy_and_motion": "O 64%, Si 36%; stretches Si–O"}, {"frequency_cm-1": 925, "symmetry": "B", "area_percent_of_strongest": 4, "kinetic_energy_and_motion": "O 63%, Si 37%; stretches Si–O"}, {"frequency_cm-1": 988, "symmetry": "A", "area_percent_of_strongest": 31, "kinetic_energy_and_motion": "O 61%, Si 39%; stretches Si–O antisymmetrically"}, {"frequency_cm-1": 989, "symmetry": "B", "area_percent_of_strongest": 16, "kinetic_energy_and_motion": "O 60%, Si 39%; stretches Si–O antisymmetrically"}, {"frequency_cm-1": 997, "symmetry": "A", "area_percent_of_strongest": 29, "kinetic_energy_and_motion": "O 62%, Si 38%; stretches Si–O antisymmetrically"}, {"frequency_cm-1": 1029, "symmetry": "B", "area_percent_of_strongest": 19, "kinetic_energy_and_motion": "O 67%, Si 33%; stretches Si–O antisymmetrically"}, {"frequency_cm-1": 1056, "symmetry": "A", "area_percent_of_strongest": 8, "kinetic_energy_and_motion": "O 83%, Si 17%; stretches Si–O antisymmetrically"}, {"frequency_cm-1": 1066, "symmetry": "B", "area_percent_of_strongest": 3, "kinetic_energy_and_motion": "O 78%, Si 22%; stretches Si–O antisymmetrically"}], "optical_modes_by_where_symmetry_allows_them": {"Raman and infrared": "44A + 43B"}, "mean_electronic_permittivity": 3.57}, "ground_state": {"method": "r²SCAN", "program": "our DFT code", "energy_above_hull_meV_per_atom": 1, "magnetic_order_without_4f_moments": "none"}, "notes_on_the_results": {"notes": ["The line at 224 cm⁻¹ is 96% as strong as the strongest, so a small error could make them change places.", "A spectrum might not resolve the strongest and the line at 373.4 cm⁻¹. As one line, they would have an efficiency of 20.9 × 10⁻⁹ per cm and steradian, but only vibrations that symmetry makes equal count as one line here.", "In the vibration at 375 cm⁻¹, with the largest move of an atom taken as 0.1 Å, the first-order changes of length include −0.08 to +0.08 Å for Pr–O (2.34 to 2.78 Å long, and changing most at 2.55).", "For the three strongest lines, the sites with at least 15% of the kinetic energy are: O1 (31%), O7 (20%) and O5 (18%) in the A line at 375 cm⁻¹; Cl1 (36%), Cl3 (22%) and O6 (16%) in the A line at 224 cm⁻¹; Pr1 (47%) and Pr2 (19%) in the A line at 67 cm⁻¹. An element's sites are numbered in the structure's order.", "Polar modes are given at their transverse frequencies, with only the Raman area that is scattered within about 15 cm⁻¹ of those. Their longitudinal and oblique waves scatter at other frequencies, up to 1087 cm⁻¹, and are left out of the lines, the total and the shares."]}, "run_times": {"this_property": ["Our DFT code, r²SCAN DFPT Γ-point phonons, permittivity and Born charges with their ground state (30 atoms, 24 k-points, 96-point k-mesh for the field's response in a reduced basis): 38 min on 16 vCPUs (Intel Xeon).", "Our DFT code, r²SCAN DFPT Raman tensors and χ⁽²⁾ with their ground state (30 atoms, 12 k-points, 48-point k-mesh for the field's response in a reduced basis): 32 min on 16 vCPUs (Intel Xeon).", "Together these used 19 vCPU-hours."]}}